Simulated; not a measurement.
{"formula": "Rb2Pt(OH)6", "space_group": "P-3", "property": "electric field gradients and quadrupole couplings", "method": {"name": "r²SCAN+rVV10", "program": "dft", "known_error": "In our tests on 74 crystals, 83 quadrupole couplings of various elements lay typically 10% from the measured ones, and within 25% four times in five, though small ones can be far off."}, "notes": ["The gradients are for atoms at rest. Vzz is the tensor's principal value of largest size. A coupling is the size of eQVzz/h, for the isotope's tabulated quadrupole moment Q (Stone, IAEA, INDC(NDS)-0833, 2021).", "Spin–orbit coupling is left out, which can move the gradients at and beside Pt. In our tests it moved some heavy elements' by next to nothing, and Bi's in Bi₂Se₃ by over half.", "Our tests had no ²H. Where water or a CH₃, NH₃ or NH₄ group turns, a measured coupling is an average, and can be far smaller.", "The remaining notes are on the crystal's structure and ground state.", "In our tests on compounds of Rh, Ir, Pd, Pt or Au with oxygen or a halogen, the gap in r²SCAN+rVV10 was typically 30 to 50% narrower than HSE06's, which may itself be too wide."], "caution": "The crystal's structure or ground state is in some doubt; see the notes after the results.", "structure": {"cell": {"a": 6.46, "c": 4.535}, "sites": [["Rb", "2d", "1/3", "2/3", 0.1819], ["Pt", "1a", 0, 0, 0], ["O", "6g", 0.101, 0.2947, 0.7487], ["H", "6g", 0.0825, 0.8006, 0.5942]], "relaxed_in": "r²SCAN+rVV10", "starting_structure": "a calculated one, made by putting other elements into a structure from the Materials Project or the Crystallography Open Database and relaxing it with the learned potential PET-OMat"}, "values": {"sites": {"Rb": {"Vzz_1e21_V_per_m2": 0.66, "asymmetry": 0.0, "Vzz_axis": "along c", "isotope": "87Rb", "quadrupole_coupling_size_MHz": 2.12, "highest_NQR_line_MHz": 1.06}, "Pt": {"Vzz_1e21_V_per_m2": null}, "O": {"Vzz_1e21_V_per_m2": -13.0, "asymmetry": 0.68, "isotope": "17O", "quadrupole_coupling_size_MHz": 8.07, "highest_NQR_line_MHz": 2.25}, "H": {"Vzz_1e21_V_per_m2": 3.63, "asymmetry": 0.1, "isotope": "2H", "quadrupole_coupling_size_MHz": 0.251, "highest_NQR_line_MHz": 0.195}}}, "ground_state": {"method": "r²SCAN+rVV10", "program": "dft", "energy_above_hull_meV_per_atom": 6, "magnetic_order": "none"}, "notes_on_the_results": {"notes": ["In 10²¹ V/m², Vzz comes out as +1.12 (asymmetry 0.00) at Pt. That isn't given as a value, since it's what is left of large parts that cancel, on which our codes have disagreed.", "The remaining notes are on the crystal's structure and ground state.", "The crystal lies 6 meV per atom above another structure of this formula, one built by analogy with a form of K₂PtO₆H₆, in space group R-3."]}, "run_times": {"this_property": ["r²SCAN+rVV10 single point with electric field gradients (15 atoms, 243 k-points): 8 s on 16 vCPUs (Intel Xeon)."]}}